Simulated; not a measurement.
{"formula": "Y3Ag4AsS8", "space_group": "R-3m", "property": "band gap", "method": {"name": "HSE06, without phonons or spin–orbit coupling, but for the values that name the coupling", "program": "dft", "known_error": "In our tests on 80 compounds of Cu or Ag, HSE06 missed the measured gap by 0.35 eV on average, and was usually too narrow."}, "notes": ["Whether the gap is direct is left open, since the calculated cell is nearly 4 copies of a smaller one, whose bands it folds together."], "structure": {"cell": {"a": 7.889, "c": 18.601}, "sites": [["Ag", "3a", 0, 0, 0], ["Ag", "9e", 0.5, 0, 0], ["Y", "9d", 0.5, 0, 0.5], ["As", "3b", 0, 0, 0.5], ["S", "6c", 0, 0, 0.2464], ["S", "18h", 0.1607, 0.8393, 0.5789]], "relaxed_in": "r²SCAN", "starting_structure": "a calculated one from the Alexandria database"}, "values": {"band_gap_eV": 1.21, "gap_type": null, "least_direct_gap_eV": null, "band_gap_with_spin_orbit_eV": 1.2}, "ground_state": {"method": "r²SCAN", "program": "dft", "energy_above_hull_meV_per_atom": 72, "band_gap_eV": 0.81, "magnetic_order": "none"}, "notes_on_the_results": {"notes": ["The gap with spin–orbit coupling is HSE06's, less the 0.01 eV that the coupling takes from the gap in r²SCAN on this structure."]}, "run_times": {"this_property": ["HSE06 single point, 2 runs (16 atoms, 4×4×4 k-mesh): 22 to 24 s each on 16 vCPUs (AMD EPYC).", "r²SCAN+SOC single point with band energies (16 atoms, 4×4×4 k-mesh, with a search for the band edges over many further k-points): 18 s on 16 vCPUs (AMD EPYC).", "Together these used 17 vCPU-minutes.", "Of these, the runs added for a study of the band edges with spin–orbit coupling (methods run: r²SCAN+SOC) used 4.8 vCPU-minutes.", "A calculation may also rest on runs that weren't added for it."]}}